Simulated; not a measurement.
{"formula": "Zr3TiF15", "space_group": "C2/c", "property": "Bader charges", "method": {"name": "r²SCAN+U (U = 1.4 eV on Ti), with Bader's analysis of the density", "program": "our DFT code", "known_error": "In our tests on over 100 crystals, our DFT code's and VASP's mean charges of an element differed by 0.01 e in the median, and by about 0.3 e at most, in perchlorates, where our DFT code's match a calculation with all the electrons."}, "notes": ["A Bader charge is not an oxidation state: in a salt it's usually smaller, and in an alloy it also counts how the atoms share the space.", "Our own script averages the atoms' charges, and gives any maximum of the density on a bond between two like atoms of a non-metal or metalloid to those atoms.", "The remaining notes are on the crystal's structure and ground state.", "In our tests on five chlorides and bromides, the gap in r²SCAN with a U was up to 1.5 eV too narrow. We have tested no fluoride, whose gap may be several eV too narrow.", "r²SCAN+U can choose the wrong magnetic order, or give one to a crystal that really has none.", "A U can give moments to a compound with one d electron that really has none, as it does the metal SrVO₃, and VO₂, whose ions really pair.", "With a U, an order of the d orbitals can distort a crystal far more than it really does."], "caution": "The crystal's structure or ground state is in some doubt; see the notes after the results.", "structure": {"cell": {"a": 10.193, "b": 11.935, "c": 7.868, "beta": 105.48}, "sites": [["Zr", "4e", 0, 0.1819, 0.25], ["Zr", "8f", 0.2153, 0.4659, 0.3191], ["Ti", "4e", 0, 0.7507, 0.25], ["F", "4e", 0, 0.4587, 0.25], ["F", "8f", 0.0242, 0.2545, 0.0133], ["F", "8f", 0.1143, 0.0666, 0.1462], ["F", "8f", 0.1431, 0.1332, 0.7803], ["F", "8f", 0.144, 0.1027, 0.4596], ["F", "8f", 0.1447, 0.3639, 0.7747], ["F", "8f", 0.1567, 0.2983, 0.3232], ["F", "8f", 0.1613, 0.4837, 0.0472]], "relaxed_in": "r²SCAN+U (U = 1.4 eV on Ti)", "starting_structure": "a guess, made by putting other elements into another crystal's structure, and relaxing or resizing it with learned potentials"}, "values": {"mean_charges_e": {"Zr": 2.95, "Ti": 2.26, "F": -0.74}, "mean_basin_volumes_Å3": {"Zr": 9.2, "Ti": 8.2, "F": 12.9}}, "ground_state": {"method": "r²SCAN+U", "program": "our DFT code", "energy_above_hull_meV_per_atom": 0, "magnetic_order": "ferromagnetic", "kind_of_order_is_decided_in_this_method": false}, "notes_on_the_results": {"notes": ["The remaining notes are on the crystal's structure and ground state.", "The crystal's relaxation began in space group R-3c with 38 atoms in the primitive cell, and didn't keep that symmetry.", "The magnetic order is undecided, since the lowest states are too close to rank with confidence."]}, "run_times": {"this_property": ["Our DFT code, r²SCAN+U single point with Bader charges (38 atoms, 96 k-points, spin-polarised): 45 s on 16 vCPUs (AMD EPYC)."]}}